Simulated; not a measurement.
{"formula": "HfRu2Al10", "space_group": "Cmcm", "property": "plasma frequency and Fermi velocity", "method": {"name": "r²SCAN", "program": "The DFT code and BoltzTraP2 26.3.1", "known_error": "In our tests on 28 metals, its plasma frequencies missed the measured ones by 13% in the median and were mostly too high, most of all in the magnets Fe and FeSn, at 1.7 and 2.6 times the measured."}, "notes": ["BoltzTraP2 interpolated the bands from 1688 irreducible k-points. The sums over the Fermi surface are at 300 K, without spin–orbit coupling. The plasma frequency is Drude's, unscreened. All electrons are taken to have one mean free path λ, which isn't calculated. Correlations that make electrons heavier are left out."], "structure": {"cell": {"a": 8.918, "b": 10.069, "c": 8.99}, "sites": [["Hf", "4c", 0, 0.1325, 0.25], ["Ru", "8d", 0.25, 0.25, 0], ["Al", "8e", 0.2246, 0, 0], ["Al", "8f", 0, 0.1459, 0.5984], ["Al", "8f", 0, 0.3736, 0.0461], ["Al", "8g", 0.1514, 0.6313, 0.25], ["Al", "8g", 0.2198, 0.3651, 0.25]], "relaxed_in": "r²SCAN", "starting_structure": "a calculated one from the Alexandria database"}, "values": {"plasma_frequency_eV": 1.93, "rms_fermi_velocity_1e5_m_per_s": 3.41, "resistivity_times_mean_free_path_1e-16_ohm_m2": 48.2, "lowest_plasma_frequency_eV": 1.83, "highest_plasma_frequency_eV": 2.12, "resistivity_times_mean_free_path_along_best_axis_1e-16_ohm_m2": 43.3, "resistivity_times_mean_free_path_along_worst_axis_1e-16_ohm_m2": 53.2}, "ground_state": {"method": "r²SCAN", "program": "dft", "energy_above_hull_meV_per_atom": 30, "magnetic_order": "none"}, "notes_on_the_results": {"notes": ["The plasma frequency is 2.12 eV along a, 1.83 along b and 1.83 along c, with a root mean square of 1.93. On their own k-mesh, these sums have 0.19 states per eV and atom at the Fermi level.", "The resistivity times λ is 43.3 × 10⁻¹⁶ Ω m² along a, 49.3 along c and 53.2 along b, with a harmonic mean of 48.2."]}, "run_times": {"this_property": ["r²SCAN single point with band energies, 10 runs (26 atoms, 128 k-points): from 15 s (bands at 42 k-points) to 63 s (bands at 844 k-points) on 16 vCPUs (AMD EPYC), summing to 6.0 min.", "BoltzTraP2, band interpolation and Boltzmann transport, 5 runs (26 atoms, 8 bands): from 2 s (42 irreducible k-points) to 18 s (1,688 irreducible k-points) on 4 vCPUs (AMD EPYC), summing to 30 s.", "Together these used 99 vCPU-minutes."]}}